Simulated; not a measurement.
{"formula": "BaTe", "space_group": "Fm-3m", "property": "relaxed structure and ground state", "method": {"name": "PBE", "program": "dft", "in_general": "The crystal is relaxed with density functional theory in a plane-wave PAW code, using PBE, a GGA functional, with spin. DFT starts from a learned potential's guess (PET-MAD or PET-OMat) where that lies near the starting structure, and from the starting structure too where the guess goes far. A few collinear magnetic orders are tried wherever a moment survives, and the relaxation keeps the starting symmetry unless such an order lowers it. All this is at 0 K, for perfectly ordered crystals, without zero-point energy, spin–orbit coupling, a Hubbard U or long-range dispersion forces.", "caveats": ["Spin–orbit coupling, which is left out, may narrow this gap. In our tests on 257 tellurides, pooled over methods from PBE and r²SCAN to hybrids and G₀W₀, it took 0.2 eV off the gap in the median, and up to 0.6."]}, "structure": {"cell": {"a": 7.065}, "sites": [["Ba", "4a", 0, 0, 0], ["Te", "4b", 0.5, 0.5, 0.5]], "relaxed_in": "PBE", "starting_structure": "a measured one from the Crystallography Open Database", "before_relaxation": {"space_group": "Fm-3m", "cell": {"a": 6.986}, "sites": [["Ba", "4a", 0, 0, 0], ["Te", "4b", 0.5, 0.5, 0.5]]}}, "values": {"volume_Å3_per_atom": 44.07, "density_g_per_cm3": 4.99, "formation_energy_eV_per_atom": -1.819, "band_gap_eV": 1.65, "least_direct_gap_eV": 2.01, "magnetic_order": "none"}, "measured": ["Measured at an unlisted temperature: a = 6.986 Å (Wyckoff, Crystal Structures, volume 1, 1963; COD 9008602). The relaxed volume is 3.4% larger."], "notes_on_the_results": {"notes": ["Relaxed BaTe: space group Fm-3m, 2 atoms in the primitive cell, 44.07 Å³ per atom, 4.99 g/cm³", "Neighbours: Ba has 6 Te at 3.53 Å [BaTe₆ octahedron]. Te has 6 Ba at 3.53 Å.", "Formation energy: −1.819 eV per atom, from bcc Ba (space group Im-3m) and trigonal Te (space group P3_121).", "Magnetism: no moments survive from a start with parallel spins.", "Band gap (PBE): 1.65 eV, indirect, from Γ to X. The least direct gap is 2.01 eV, at X. Spin–orbit coupling, which is left out, may narrow this gap. In our tests on 257 tellurides, pooled over methods from PBE and r²SCAN to hybrids and G₀W₀, it took 0.2 eV off the gap in the median, and up to 0.6."]}, "run_times": {"this_calculation": ["PBE single point (2 atoms, 5×5×5 k-mesh, spin-polarised): 1 s on 4 vCPUs (AMD EPYC).", "PBE relaxation, 2 runs (2 atoms): 2 s (5×5×5 k-mesh, 4 steps) and 2 s (432 k-points, 3 steps) on 4 vCPUs (AMD EPYC).", "PBE single point with band energies, 3 runs (2 atoms, 5×5×5 k-mesh): from 1 s (bands at 47 k-points) to 1 s (bands at 6 k-points) on 4 vCPUs (AMD EPYC), summing to 3 s.", "Together these used 32 vCPU-seconds."]}}